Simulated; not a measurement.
{"formula": "C14H10FNO2", "space_group": "P2_1", "property": "band gap", "method": {"name": "HSE06, without phonons or spin–orbit coupling, but for the values that name the coupling", "program": "dft", "known_error": ""}, "notes": ["Coordinates of k are in the reciprocal axes of the conventional cell."], "values": {"band_gap_eV": 3.48, "gap_type": "indirect", "valence_top_at": "zone-boundary point k = (0.5, 0, −0.5)", "conduction_bottom_at": "zone-boundary point k = (0, 0, 0.5)", "least_direct_gap_eV": 3.82, "least_direct_gap_at": "zone-boundary point k = (0.5, 0, −0.5)", "band_gap_with_spin_orbit_eV": 3.48}, "structure": {"cell": {"a": 4.168, "b": 9.169, "c": 13.566, "beta": 94.37}, "sites": [["C", "2a", 0.0067, 0, 0.0711], ["C", "2a", -0.0002, 0.1745, 0.685], ["C", "2a", 0.0242, 0.8134, 0.2711], ["C", "2a", 0.1134, 0.4366, 0.6884], ["C", "2a", 0.1559, 0.4107, 0.3118], ["C", "2a", 0.15, 0.5509, 0.2702], ["C", "2a", 0.1682, 0.164, 0.5999], ["C", "2a", 0.2725, 0.4181, 0.6042], ["C", "2a", 0.3021, 0.2959, 0.2666], ["C", "2a", 0.3017, 0.5709, 0.1818], ["C", "2a", 0.306, 0.2844, 0.5585], ["C", "2a", 0.3305, 0.7153, 0.1369], ["C", "2a", 0.4421, 0.3161, 0.1773], ["C", "2a", 0.443, 0.4534, 0.1357], ["H", "2a", 0.0244, 0.9189, 0.0132], ["H", "2a", 0.044, 0.3911, 0.38], ["H", "2a", 0.0773, 0.1072, 0.0457], ["H", "2a", 0.0988, 0.5427, 0.7224], ["H", "2a", 0.1966, 0.0589, 0.5654], ["H", "2a", 0.2369, 0.5008, 0.9047], ["H", "2a", 0.3085, 0.1892, 0.301], ["H", "2a", 0.4427, 0.2752, 0.4941], ["H", "2a", 0.4468, 0.9725, 0.9327], ["H", "2a", 0.4483, 0.7258, 0.8591], ["O", "2a", 0.2365, 0.9668, 0.1535], ["O", "2a", 0.4703, 0.7401, 0.0623], ["N", "2a", 0.1895, 0.8269, 0.187], ["F", "2a", 0.4066, 0.5367, 0.5646]], "relaxed_in": "r²SCAN+rVV10", "starting_structure": "a measured one from the Crystallography Open Database"}, "ground_state": {"method": "r²SCAN+rVV10", "program": "dft", "energy_above_hull_meV_per_atom": 296, "band_gap_eV": 2.83, "magnetic_order": "none"}, "notes_on_the_results": {"notes": ["Spin–orbit coupling doesn't change the gap in r²SCAN on this structure, and so is taken not to change HSE06's.", "The remaining notes are on the crystal's structure and ground state.", "Its volume ends 5% smaller than in the measured structure from which it began. The calculation leaves out thermal and zero-point expansion."]}, "run_times": {"this_property": ["HSE06 single point with band energies (56 atoms, 24 k-points, bands at 4 k-points): 47 s on 32 vCPUs (AMD EPYC).", "r²SCAN single point, 2 runs (56 atoms): 10 s (20 k-points) and 25 s (84 k-points) on 16 vCPUs (AMD EPYC).", "r²SCAN single point with band energies, 2 runs (56 atoms, 20 k-points): 26 s (bands at 38 k-points) and 27 s (bands at 71 k-points) on 16 vCPUs (AMD EPYC).", "r²SCAN+SOC single point with band energies (56 atoms, 20 k-points, with a search for the band edges over many further k-points): 2.3 min on 16 vCPUs (AMD EPYC).", "Together these used 86 vCPU-minutes.", "Of these, the runs added for a study of the band edges with spin–orbit coupling (methods run: r²SCAN, r²SCAN+SOC) used 61 vCPU-minutes.", "A calculation may also rest on runs that weren't added for it."]}}